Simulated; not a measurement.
{"formula": "Er2Au2In", "space_group": "P4/mbm", "property": "relaxed structure and formation energy", "method": {"name": "r²SCAN", "program": "our DFT code", "known_error": "On compounds of trivalent lanthanides with 4f in the core in our tests, it missed measured volumes by 1.5% and five formation enthalpies by 0.1 eV per atom on average. Its competing phases and elements may have used one too. Put on one zero, their energies agreed within 0.13 meV per atom in nine of ten, but about one magnetic run in fifty ended in another state."}, "notes": ["A learned potential took the relaxation's first steps, and DFT finished it. No distortion of lower symmetry was looked for, except any that an order of spins or orbitals brings, so the crystal may be unstable against one.", "The values with spin–orbit coupling rest on a further run, with no atom moved. All the others leave it out. The coupling's change in the states at the Fermi level is from a coarse mesh of k-points, which in our tests left it up to 0.06 per eV per atom off.", "The hull is built from a list of measured and predicted phases of these elements, in the same method. Most of those were relaxed by a learned potential and then loosely by DFT, which in a few left the potential's cell as it was.", "The states at the Fermi level are averaged over about 0.1 eV.", "The formation energy is relative to hcp Er (taken without spin, though weak 5d moments would lower it by about 20 meV per atom), fcc Au and tetragonal In.", "Our list of phases has no other structure of this formula, so none was compared.", "Er is calculated as trivalent, with its 4f electrons held in the core, so their moment and levels are left out. Its PAW file is pslibrary's, regenerated with an added f projector that was set by agreement with VASP.", "Holding 4f in the core leaves false steps in formation energy from one lanthanide to the next. The energy above the hull mostly cancels these steps. A frozen 4f shell overstates the lanthanides' contraction. In our r²SCAN tests against measured cells, insulators' volumes were typically 2% too large with Pr or Nd and 1 to 2% too small with Dy to Tm, against 0.5% too large with Y, La or Lu.", "Its values with spin–orbit coupling are our DFT code's without it, plus the changes that VASP finds in r²SCAN, since our DFT code can't add it with our PAW files that hold 4f electrons in the core."], "structure": {"cell": {"a": 7.861, "c": 3.659}, "sites": [["Er", "4g", 0.1683, 0.6683, 0], ["Au", "4h", 0.3707, 0.8707, 0.5], ["In", "2b", 0, 0, 0.5]], "relaxed_in": "r²SCAN", "before_relaxation": {"source": "a calculated one from the Materials Project", "space_group": "P4/mbm", "cell": {"a": 7.836, "c": 3.691}, "sites": [["Er", "4g", 0.1696, 0.6696, 0], ["Au", "4h", 0.3712, 0.8712, 0.5], ["In", "2b", 0, 0, 0.5]]}}, "values": {"formation_energy_eV_per_atom": -0.935, "energy_above_hull_meV_per_atom": 0, "band_gap_eV": 0.0, "states_at_fermi_level_per_eV_per_atom": 0.55, "unenhanced_sommerfeld_coefficient_mJ_per_K2_per_mol_of_atoms": 1.28, "density_g_per_cm3": 12.39, "volume_Å3_per_atom": 22.61, "magnetic_order_without_4f_moments": "none", "formation_energy_with_spin_orbit_eV_per_atom": -0.939, "band_gap_with_spin_orbit_eV": 0.0, "states_at_fermi_level_with_spin_orbit_per_eV_per_atom": 0.57, "dimensions_of_bonding": 3, "is_polar": false, "nearest_neighbours_Å": {"Au–Au": 2.87, "Er–Au": 2.9, "Au–In": 3.09}, "neighbours": {"Er": "6 Au (2 at 2.90 and 4 at 2.99 Å), 4 In at 3.45 Å and 3 Er (2 at 3.66 and 1 at 3.74 Å)", "Au": "1 Au at 2.87 Å, 6 Er (2 at 2.90 and 4 at 2.99 Å) and 2 In at 3.09 Å", "In": "4 Au at 3.09 Å, 8 Er at 3.45 Å and 2 In at 3.66 Å"}, "lowest_mixture_of_other_formulas": [{"formula": "ErAuIn", "space_group": "P-62m", "share_of_atoms": 0.6, "formation_energy_eV_per_atom": -0.866, "structure_is_from": "the Materials Project"}, {"formula": "ErAu", "space_group": "Cmcm", "share_of_atoms": 0.4, "formation_energy_eV_per_atom": -1.0, "structure_is_from": "the Materials Project"}], "energy_above_that_mixture_meV_per_atom": -15}, "notes_on_the_results": {"notes": ["The relaxed crystal is itself among the listed phases, one from the Materials Project, and the Materials Project or the COD lists a sample in its space group.", "No lower state came from starting with parallel or opposed spins."]}, "run_times": {"relaxation_and_ground_state": ["Our DFT code, r²SCAN single point, 9 runs (10 atoms): from 7 s (160 k-points, light settings) to 40 s (160 k-points, spin-polarised, light settings) on 4 vCPUs (AMD EPYC), summing to 2.6 min.", "Our DFT code, r²SCAN single point, 3 runs (20 atoms, 96 k-points, spin-polarised, light settings): 13 to 26 s each on 16 vCPUs (AMD EPYC), summing to 56 s.", "Our DFT code, r²SCAN relaxation (10 atoms, 160 k-points, 5 steps): 22 s on 4 vCPUs (AMD EPYC).", "Our DFT code, r²SCAN relaxation (10 atoms, 400 k-points, 5 steps): 13 s on 16 vCPUs (AMD EPYC).", "Our DFT code, r²SCAN single point with band energies (10 atoms, 192 k-points, bands at 118 k-points): 13 s on 16 vCPUs (AMD EPYC)."]}}